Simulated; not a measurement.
{"formula": "Ba3EuBr8", "space_group": "I4/mmm", "property": "effective masses", "method": {"name": "r²SCAN+rVV10 without spin–orbit coupling or phonons, as the bare bands' conductivity masses, averaged over each edge's carriers at 300 K", "program": "The DFT code and BoltzTraP2 26.3.1", "known_error": "We have no test on magnets or on bands as narrow as its holes', whose masses depend strongly on the functional, and whose real carriers often hop as small polarons."}, "notes": ["A carrier's mass is the harmonic mean over directions.", "The distance to the next band is the least at one k-point, among the states within 0.1 eV of the edge.", "A density-of-states mass is that of one band with both spins which would hold as many carriers.", "Spin–orbit coupling on its heavy atoms can change the masses markedly.", "The moments are held in their order, which a real crystal may have lost at 300 K. Another order, even of nearly the same energy, can halve or double a heavy mass.", "Values are capped at 50 mₑ. A heavier mass is only rough, and the interpolation's noise can make it far too light.", "r²SCAN+rVV10 puts europium's filled 4f states too high, so the holes here may be theirs where a real crystal's aren't.", "Coordinates of k are in the reciprocal axes of the conventional cell.", "The remaining notes are on the crystal's structure and ground state.", "r²SCAN can make the volume of a compound of divalent Eu 5% too small.", "r²SCAN puts europium's filled 4f states too high, so the real gap may be much wider than r²SCAN's.", "r²SCAN+rVV10 can choose the wrong magnetic order, or give one to a crystal that really has none."], "caution": "Some of these results are doubtful; see the notes after them.", "structure": {"cell": {"a": 7.574, "c": 15.137}, "sites": [["Ba", "2a", 0, 0, 0], ["Ba", "4d", 0, 0.5, 0.25], ["Eu", "2b", 0, 0, 0.5], ["Br", "16m", 0.244, 0.244, 0.3778]], "relaxed_in": "r²SCAN+rVV10", "starting_structure": "a calculated one, made by putting other elements into a structure from the Materials Project or the Crystallography Open Database and relaxing it with the learned potential PET-OMat"}, "values": {"electron_mass_mₑ": 0.66, "electron_masses_by_direction_mₑ": {"in the ab plane": 0.63, "along c": 0.75}, "electron_density_of_states_mass_mₑ": 0.42, "effective_density_of_conduction_states_at_300_K_per_cm3": 6.9e+18, "conduction_bottom_at": "zone-boundary point k = (0, 0, 1)", "distance_to_the_next_conduction_band_of_its_spin_eV": 0.36, "distance_to_the_conduction_bottom_of_the_other_spin_eV": 0.12, "hole_mass_mₑ": "over 50", "hole_masses_by_direction_mₑ": {"in the ab plane": "over 50", "along c": "over 50"}, "hole_density_of_states_mass_mₑ": 17, "effective_density_of_valence_states_at_300_K_per_cm3": 1.8e+21, "valence_top_at": "Γ", "distance_to_the_next_valence_band_of_its_spin_eV": 0.03, "distance_to_the_valence_top_of_the_other_spin_eV": "over 3"}, "ground_state": {"method": "r²SCAN+rVV10", "program": "dft", "energy_above_hull_meV_per_atom": 31, "magnetic_order": "ferromagnetic", "kind_of_order_is_decided_in_this_method": false}, "notes_on_the_results": {"notes": ["The valence band comes within 0.02 eV of its top at the zone-boundary point k = (0, 0, 1) too.", "Holes, whose edge lies at Γ: 170 mₑ in the ab plane and 1400 along c, with a harmonic mean of 240. Their band comes within 0.02 eV of that edge at the zone-boundary point k = (0, 0, 1), where the gap counts as direct. Their density-of-states mass, that of one band with both spins which would hold as many carriers as all their valleys do, is 17.1 mₑ. At the edge's own wavevector, the next band of its spin lies 0.07 eV lower. Among the states within 0.1 eV of the edge, that vertical distance falls to about 0.03 eV. The other spin's edge lies about 3.16 eV lower.", "The gap of these bands, 1.53 eV, is well under HSE06's, 3.76, so their edges may be other states than the real ones, or have other shapes.", "The remaining notes are on the crystal's structure and ground state.", "The magnetic order is undecided, since the lowest states are too close to rank with confidence. The spins lie 7.6 Å or more apart and hardly couple, so they would be paramagnetic at all but the lowest temperatures."]}, "run_times": {"this_property": ["r²SCAN+rVV10 single point with band energies, 5 runs (12 atoms, 128 k-points, spin-polarised): from 12 s (bands at 20 k-points) to 95 s (bands at 320 k-points) on 16 vCPUs, summing to 3.4 min.", "BoltzTraP2, band interpolation and Boltzmann transport (12 atoms, 11 bands, 155 irreducible k-points): 4 s on 4 vCPUs (AMD EPYC).", "Together these used 54 vCPU-minutes."]}}